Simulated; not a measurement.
{"formula": "AgHgSI", "space_group": "P2_12_12_1", "property": "orbital make-up of the electronic states", "method": {"name": "r²SCAN+rVV10, with Löwdin's projections of the states", "program": "our DFT code", "known_error": "In our tests on 61 crystals, our DFT code and VASP agreed within 0.05 eV on a centre and 1 point on a share nine times in ten, but another choice of orbitals often changes a share by 10 to 60% of itself, and typically moves a centre by 0.1 eV, or by 0.3 for an early metal's d and 0.7 for a metal's p."}, "notes": ["Our DFT code projects the states on free atoms' orbitals, made orthogonal by Löwdin's method, and our own script averages over energy, so counts and shares are approximate.", "A shell's centre is the mean energy of the middle 80% of its filled states, over all its element's atoms, and its marks are the means around their 10% and 90% points. Its count includes its share of the bonds, so a formally empty shell has one too.", "Energies are from the valence-band top, and states are counted down to −12 eV, or −17 for Hg 5d, S 3p and I 5p. A shell may have gaps between its marks, so its centre is a mean and needn't be a level. Weight in a distant band can pull a mark far out, and the centre too.", "The shares of the highest filled and the lowest empty state are means over any states that are degenerate with them. Those within 0.3 eV can differ, since a flatter band nearby can outweigh that state.", "These states are calculated without spin–orbit coupling, which would split Hg 5d and I 5p.", "The remaining notes are on the crystal's structure and ground state.", "r²SCAN+rVV10 puts Cu's and Ag's filled d levels too high, so such a compound's gap is typically 0.6 to 1.1 eV too narrow, and can close."], "caution": "Some of these results are doubtful; see the notes after them.", "structure": {"cell": {"a": 7.089, "b": 7.693, "c": 8.456}, "sites": [["Ag", "4a", 0.1069, 0.1722, 0.3957], ["Hg", "4a", 0.2515, 0.7287, 0.4851], ["S", "4a", 0.0004, 0.3604, 0.1549], ["I", "4a", 0.0097, 0.3837, 0.6486]], "relaxed_in": "r²SCAN+rVV10", "starting_structure": "a calculated one from the Materials Project"}, "values": {"filled_shells": {"Ag 4d": {"electrons_per_atom": 9.9, "centre_eV": -2.74, "lower_mark_eV": -3.8, "upper_mark_eV": -1.0}, "Hg 5d": {"electrons_per_atom": 9.9, "centre_eV": -6.65, "lower_mark_eV": -7.5, "upper_mark_eV": -5.7}, "S 3p": {"electrons_per_atom": 4.8, "centre_eV": -3.06, "lower_mark_eV": null, "upper_mark_eV": -0.5}, "I 5p": {"electrons_per_atom": 5.6, "centre_eV": -1.76, "lower_mark_eV": -3.9, "upper_mark_eV": -0.4}}, "shares_within_0.3_eV_of_the_valence_band_top_percent": {"I 5p": 39, "S 3p": 30, "Ag 4d": 26, "Hg 5d": 2, "the rest": 3}, "shares_within_0.3_eV_of_the_conduction_band_bottom_percent": {"S 3p": 23, "Hg 5d": 6, "I 5p": 5, "Ag 4d": 1, "the rest": 66}, "shares_of_the_highest_filled_state_percent": {"I 5p": 37, "S 3p": 36, "Ag 4d": 25, "the rest": 2}, "shares_of_the_lowest_empty_state_percent": {"S 3p": 22, "Hg 5d": 7, "I 5p": 2, "the rest": 69}}, "ground_state": {"method": "r²SCAN+rVV10", "program": "our DFT code", "energy_above_hull_meV_per_atom": 0, "magnetic_order": "none"}, "notes_on_the_results": {"notes": ["Part of S 3p lies far down, among the s bands, which pull its lower mark down to −6.4 eV, so that isn't given as a value.", "The rest of the states lies in shells that aren't named, such as most elements' outer s, or in no orbital, as between the atoms. At the conduction-band bottom it is so large that the named shells are a poor description. Most metals' empty p shells aren't projected on, so their neighbours' counts and shares take in part of that weight."]}, "run_times": {"this_property": ["Our DFT code, r²SCAN+rVV10 single point with density of states (16 atoms, 48 k-points, 448-point k-mesh for the density of states): 84 s on 16 vCPUs (AMD EPYC)."]}}